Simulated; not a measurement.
{"formula": "TiPt2Zn", "space_group": "I4/mmm", "property": "relaxed structure and formation energy", "method": {"name": "r²SCAN", "program": "our DFT code", "known_error": "On alloys and other crystals with few anions or none in our tests, it missed measured formation enthalpies by 0.05 eV per atom and volumes by 1.5% on average. Its competing phases and elements may have used any of our builds. Put on one zero, their energies agreed within 0.13 meV per atom in nine of ten, but about one magnetic run in fifty ended in another state."}, "notes": ["A learned potential took the relaxation's first steps, and DFT finished it. No distortion of lower symmetry was looked for, except any that an order of spins or orbitals brings, so the crystal may be unstable against one.", "The values with spin–orbit coupling rest on a further run, with no atom moved. All the others leave it out. In our tests on six compounds, our DFT code and VASP differed by 0.01 eV per atom on average in the coupling's effect on the formation energy.", "The hull is built from a list of measured and predicted phases of these elements, in the same method. Most of those were relaxed by a learned potential and then loosely by DFT, which in a few left the potential's cell as it was.", "In our tests the cohesive energies of 22 transition metals missed by 0.4 eV per atom on average, and a compound carries its elements' errors in proportion.", "The states at the Fermi level are averaged over about 0.1 eV.", "The formation energy is relative to ω-Ti (lower in r²SCAN than its usual form), fcc Pt and hcp Zn."], "structure": {"cell": {"a": 3.961, "c": 7.474}, "sites": [["Ti", "2a", 0, 0, 0], ["Pt", "4d", 0, 0.5, 0.25], ["Zn", "2b", 0, 0, 0.5]], "relaxed_in": "r²SCAN", "before_relaxation": {"source": "a calculated one from the Alexandria database", "space_group": "I4/mmm", "cell": {"a": 3.993, "c": 7.53}, "sites": [["Ti", "2a", 0, 0, 0], ["Pt", "4d", 0, 0.5, 0.25], ["Zn", "2b", 0, 0, 0.5]]}}, "values": {"formation_energy_eV_per_atom": -0.906, "energy_above_hull_meV_per_atom": 0, "cohesive_energy_eV_per_atom": 5.29, "band_gap_eV": 0.0, "states_at_fermi_level_per_eV_per_atom": 0.15, "unenhanced_sommerfeld_coefficient_mJ_per_K2_per_mol_of_atoms": 0.35, "density_g_per_cm3": 14.26, "volume_Å3_per_atom": 14.66, "magnetic_order": "none", "formation_energy_with_spin_orbit_eV_per_atom": -0.889, "band_gap_with_spin_orbit_eV": 0.0, "states_at_fermi_level_with_spin_orbit_per_eV_per_atom": 0.14, "dimensions_of_bonding": 3, "is_polar": false, "nearest_neighbours_Å": {"Pt–Zn": 2.72, "Ti–Pt": 2.72}, "neighbours": {"Ti": "8 Pt at 2.72 Å and 4 Zn at 2.80 Å [cuboctahedron]", "Pt": "4 Ti at 2.72 Å, 4 Zn at 2.72 Å and 4 Pt at 2.80 Å [cuboctahedron]", "Zn": "8 Pt at 2.72 Å and 4 Ti at 2.80 Å [cuboctahedron]"}, "shortest_distances_of_other_pairs_Å": {"Ti–Ti": 3.96, "Zn–Zn": 3.96}, "lowest_mixture_of_other_formulas": [{"formula": "TiPt4Zn3", "space_group": "Pmma", "share_of_atoms": 0.462, "formation_energy_eV_per_atom": -0.757, "structure_is_from": "Alexandria"}, {"formula": "Ti3Pt5", "space_group": "Ibam", "share_of_atoms": 0.308, "formation_energy_eV_per_atom": -1.021, "structure_is_from": "the Materials Project"}, {"formula": "TiPtZn", "space_group": "Cmcm", "share_of_atoms": 0.231, "formation_energy_eV_per_atom": -0.786, "structure_is_by_analogy": true}], "energy_above_that_mixture_meV_per_atom": -61}, "notes_on_the_results": {"notes": ["Another structure of this formula, one from Alexandria in space group Pmmn, lies 5 meV per atom above the crystal, which counts as a tie, and has nearly the same volume.", "The relaxed crystal is itself among the listed phases, one from our own calculations.", "No lower state came from starting with parallel or opposed spins.", "Its electrons could fill whole bands, but these overlap the next by at least 0.76 eV."]}, "run_times": {"relaxation_and_ground_state": ["The learned potential PET-MAD, first guess at the structure, which DFT may not use (4 atoms): 13 s on 4 vCPUs (AMD EPYC).", "Our DFT code, r²SCAN single point, 8 runs: from 5 s (4 atoms, 147 k-points, spin-polarised) to 20 s (8 atoms, 300 k-points, spin-polarised, light settings) on 4 vCPUs (AMD EPYC), summing to 80 s.", "Our DFT code, r²SCAN relaxation (4 atoms, 800 k-points, 5 steps): 9 s on 4 vCPUs (AMD EPYC).", "Our DFT code, r²SCAN relaxation (4 atoms, 3,456 k-points, 5 steps): 14 s on 16 vCPUs (AMD EPYC).", "Our DFT code, r²SCAN single point with band energies (4 atoms, 800 k-points, bands at 301 k-points): 14 s on 4 vCPUs (AMD EPYC).", "Our DFT code, r²SCAN single point with density of states (4 atoms, 15×15×15 k-mesh): 22 s on 4 vCPUs (AMD EPYC).", "Our DFT code, r²SCAN+SOC single point with density of states (4 atoms, 15×15×15 k-mesh): 18 s on 16 vCPUs (AMD EPYC).", "Together these used 18 vCPU-minutes."]}}